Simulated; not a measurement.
{"title": "Sb₂(g) → Sb₂*, on GaAs(001)-c(4×4)α", "sort": "adsorption of a growth species", "process": "epitaxy on GaAs from the vapour, or its doping, pretreatment or contamination", "equation": "Sb₂(g) → Sb₂*", "surface": "GaAs(001)-c(4×4)α: blocks of three Ga–As dimers on a whole layer of As. It is clean. In the equation, * marks a group on the surface.", "molecules": ["diantimony"], "series": [{"series": "adsorption of a growth species, as the reaction changes (crystal: GaAs; face: (001)-c(4×4)α; cover: none)", "what_changes": "the reaction", "here": "Sb₂(g) → Sb₂*"}, {"series": "adsorption of a growth species, as the face changes (reaction: Sb₂(g) → Sb₂*; crystal: GaAs; cover: none)", "what_changes": "the face", "here": "(001)-c(4×4)α"}], "method": {"slab": "The slab has 8 atomic layers, and was built at the bulk's r²SCAN+rVV10 lattice constants. Its lowest two layers are held, as is the underside's ending of H on three dangling bonds in four. The top's reconstruction and cover were chosen, and weren't tested against others. For this record DFT relaxed all but the 28 held atoms of the slab's 74 (Ga₂₇As₃₅H₁₂), in a periodic cell of 11.30 by 11.30 Å at 90° (1.28 nm²) that is 25 Å high.", "dft": "Plane-wave PAW DFT in our DFT code, with a cutoff of 510 eV (around which the plane waves fade out), a 2×2 mesh of k-points shifted from Γ by 0.5 and 0.5 of a step, Gaussian smearing of 0.02 eV and a dipole correction. Each gas is one molecule in a box, at the same cutoff. Structures were converged on r²SCAN+rVV10's own forces, to 0.03 eV/Å unless a doubt says otherwise, by our optimiser, in which a learned potential only chooses the next point. Each energy is then a single point with a search for lower electronic states, magnetic ones included. The values in HSE06-D3(BJ), rev-vdW-DF2, RPBE and ωB97M-V are such single points on r²SCAN+rVV10's structures, and not those methods' own minima or saddles. RPBE has no dispersion term, so can put a state that dispersion binds, as it does a large adsorbed molecule, far too high.", "search": "Where a state's sites or forms were searched, that was done with the potential PET-MAD (PET-MAD-S 1.6, learned from r²SCAN without spin), with D3(BJ) added. DFT relaxed the lowest few, and its lowest is given, passing over any that were seen to have split or swapped atoms. A lower form may exist. The potential also began with the molecule inside the surface's bonds, and from the forms that like molecules took on like faces."}, "known_errors": ["This sort of step hasn't been checked against measurements. Where 17 of our saddles' energies from the gas were set against experiments, mostly for small molecules on silicon and metals, r²SCAN+rVV10 was off by 0.38 eV on average (70% of their mean size), and too low in 16. On the same structures the error was 0.30 eV (55%) in rev-vdW-DF2, 0.28 eV (51%) in RPBE.", "On our structures, mostly of non-metals, VASP's single points repeated 133 of r²SCAN+rVV10's barriers to 0.008 eV on average (1% of their mean size), and 159 reaction energies to 0.012 eV (1%). A finer k-mesh moved such values by under 0.01 eV on average (under 1%), and by 0.17 eV at most.", "Energies are electronic ones, extrapolated to no smearing, with no zero-point, thermal or entropy terms and no spin–orbit coupling. They hold for this slab and coverage, and the slab's size wasn't varied for this case."], "doubts": ["Some of these results are doubtful; see the notes after them."], "values": [{"quantity": "adsorption energy", "definition": "The energy with the molecule in the lowest place that was found, less that of the surface and the molecule apart, so it's negative where it binds. No path from the gas was calculated.", "eV": {"r²SCAN+rVV10": -2.54, "HSE06-D3(BJ)": -2.97, "rev-vdW-DF2": -2.26, "RPBE": -1.53}, "agreement": "The slab's 3 methods with dispersion agree on the sign, and span 0.71 eV, or 28% of r²SCAN+rVV10's value. RPBE, without dispersion, has the same sign as r²SCAN+rVV10."}], "notes": ["In ωB97M-V the atoms' moments differ much from r²SCAN+rVV10's in the state “Sb₂ in the gas”."], "states": {"about": "All of these are r²SCAN+rVV10's, unless a key names another method. An atom's number is its place in the cell, and a bonded neighbour is any atom within about 1.3 times the sum of the covalent radii, which at a saddle can be a mere contact. Bader's charges are left out where their basins were doubtful, and on a slab with covalent bonds between like atoms, where their signs can mislead. Löwdin's are on another scale, and are too positive by the electrons that their orbitals miss, as their mean shows. A slab's gap and edges are those of the whole thin slab at its k-points, surface states and underside included, so they aren't the material's own. Those points omit Γ, so they can overstate even the slab's gap, and serve only to compare states. Where a molecule has no bound empty level, its LUMO is a state of its box. The dipole is the whole cell's, and is positive where its positive end is on top.", "each": [{"state": "the surface", "formula": "Ga₂₇As₃₅H₁₂", "forms_relaxed_by_dft": 1, "loewdin_charges_e": {"mean of all atoms": 0.03}, "gap_eV": {"r²SCAN+rVV10": 1.16, "HSE06-D3(BJ)": 1.6}, "band_edges_from_the_vacuum_eV": {"r²SCAN+rVV10": {"highest_filled": -4.94, "lowest_empty": -3.79}, "HSE06-D3(BJ)": {"highest_filled": -5.14, "lowest_empty": -3.54}}, "dipole_e_Å": -0.17}, {"state": "Sb₂ in the gas", "formula": "Sb₂", "bonded_neighbours_Å": {"Sb1": "Sb2 2.48", "Sb2": "Sb1 2.48"}, "loewdin_charges_e": {"Sb1": 0.05, "Sb2": 0.05, "mean of all atoms": 0.05}, "homo_lumo_gap_eV": {"r²SCAN+rVV10": 2.58, "HSE06-D3(BJ)": 3.0}}, {"state": "Sb₂ on the surface", "formula": "Ga₂₇Sb₂As₃₅H₁₂", "forms_relaxed_by_dft": 10, "bonded_neighbours_Å": {"Sb75": "Ga2 2.64, As3 2.69, Sb76 2.89", "Sb76": "Ga4 2.60, As6 2.71, Sb75 2.89"}, "loewdin_charges_e": {"Sb75": 0.14, "Sb76": 0.14, "mean of all atoms": 0.03}, "gap_eV": {"r²SCAN+rVV10": 1.24, "HSE06-D3(BJ)": 1.69}, "band_edges_from_the_vacuum_eV": {"r²SCAN+rVV10": {"highest_filled": -4.85, "lowest_empty": -3.61}, "HSE06-D3(BJ)": {"highest_filled": -5.05, "lowest_empty": -3.36}}, "dipole_e_Å": -0.09, "positions_Å": "Ga2 8.92 3.30 16.50; As3 11.48 6.13 16.77; Ga4 6.19 6.07 16.52; As6 8.84 8.75 16.76; Sb75 9.73 4.92 18.41; Sb76 7.69 6.97 18.45"}]}, "notes_on_the_results": {"doubts": ["With the molecule on it, the slab's own Ga2–As3 and Ga4–As6 parted, so the adsorption energy includes that opening."]}, "run_times": ["relaxations with the learned potential PET-MAD and D3(BJ), 3 runs (76 atoms): 35 to 186 s each on 8 vCPUs (AMD EPYC, Intel Xeon).", "r²SCAN+rVV10 relaxation in our DFT code, with the learned potential PET-MAD choosing the steps, 11 runs (74 to 76 atoms): 64 to 328 s each on 16 vCPUs (AMD EPYC, Intel Xeon).", "r²SCAN+rVV10 single point in our DFT code, with a search for lower electronic states, 11 runs (74 to 76 atoms): 109 to 580 s each on 16 vCPUs (AMD EPYC, Intel Xeon).", "rev-vdW-DF2 single point in our DFT code, with a search for lower electronic states, 2 runs (74 to 76 atoms): 159 to 234 s each on 16 vCPUs (Intel Xeon).", "RPBE single point in our DFT code, with a search for lower electronic states, 2 runs (74 to 76 atoms): 168 to 177 s each on 16 vCPUs (Intel Xeon).", "HSE06-D3(BJ) single point in our DFT code, with a search for lower electronic states (74 atoms): 1,137 s on 16 vCPUs (Intel Xeon).", "r²SCAN+rVV10 relaxation of a molecule in our DFT code, with the learned potential PET-MAD choosing the steps (2 atoms): 13 s on 8 vCPUs (AMD EPYC).", "r²SCAN+rVV10 single point of a molecule in our DFT code, with a search for lower electronic states (2 atoms): 21 s on 8 vCPUs (AMD EPYC).", "rev-vdW-DF2 single point of a molecule in our DFT code, with a search for lower electronic states (2 atoms): 13 s on 8 vCPUs (AMD EPYC).", "RPBE single point of a molecule in our DFT code, with a search for lower electronic states (2 atoms): 8 s on 8 vCPUs (AMD EPYC).", "HSE06-D3(BJ) single point of a molecule in our DFT code, with a search for lower electronic states (2 atoms): 14 s on 8 vCPUs (AMD EPYC).", "ωB97M-V single point of a molecule in our DFT code, with a search for lower electronic states (2 atoms): 98 s on 8 vCPUs (AMD EPYC).", "HSE06-D3(BJ) single point in our DFT code, with a search for lower electronic states (76 atoms): 24 s on one H100.", "ωB97M-V single point in our DFT code, with a search for lower electronic states (76 atoms): 53 s on one H100."]}